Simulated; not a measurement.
{"formula": "K5Y2Si4O13F", "space_group": "P2_1/m", "property": "point defect", "of": {"defect": "K vacancy", "site": ["K", "2e", 0.2984, 0.25, 0.4949]}, "method": {"name": "HSE06 supercell at one k-point, with the atoms held where r²SCAN left them after a search in PBEsol, and corrected for its size", "program": "VASP 6.6.1, with our DFT code for the band gap and the permittivities, and pydefect 0.10.1 for the correction", "known_error": "This sort of defect wasn't checked systematically, but donors' levels deeper than 0.1 eV were 0.3 eV from measured ones on average, and anion vacancies' 0.5 eV; it binds localised holes less deeply than our study in r²SCAN, by up to 2 eV in the widest gaps."}, "notes": ["Charges from +1 to −1 were calculated, in a supercell of 100 atoms whose images lie 9.2 Å apart. There, at one mean-value k-point, away from Γ, VASP relaxed ten defect structures with PBEsol, and then, with r²SCAN, the best at each charge that the defect held. A relaxation stops, often at its first step in the second functional, once it is predicted to gain under 4 meV more in the first or 8 meV in the second, and that gain is counted. One that runs out of steps may have up to 50 meV left. The size correction (after Kumagai and Oba) uses a static permittivity of 8.1 to 11.4 by axis. Of three sites it is on the one that is lowest at a charge of −1, by 0.03 and 0.65 eV in PBEsol. Its other charges were started only there, and on another site its levels may differ. Of the five sites that K has, only three were calculated.", "The remaining notes are on the crystal's structure and ground state.", "The gap in r²SCAN is typically 20 to 30% too narrow, by our tests."], "caution": "Some of these results are doubtful; see the notes after them.", "values": {"host_band_gap_eV": 6.17, "stable_charges": [0, -1], "further_charges_may_be_stable": true, "transition_levels": [{"charges": "0/-1", "above_valence_band_eV": null, "below_conduction_band_eV": null}]}, "structure": {"cell": {"a": 7.145, "b": 5.779, "c": 17.972, "beta": 92.45}, "sites": [["K", "2e", 0.0246, 0.25, 0.2502], ["K", "2e", 0.2932, 0.25, 0.6838], ["K", "2e", 0.2984, 0.25, 0.4949], ["K", "2e", 0.6284, 0.25, 0.8049], ["K", "2e", 0.7687, 0.25, 0.0107], ["Y", "2e", 0.0944, 0.25, 0.8691], ["Y", "2e", 0.8303, 0.25, 0.6099], ["Si", "2e", 0.2129, 0.25, 0.0766], ["Si", "2e", 0.4615, 0.25, 0.3261], ["Si", "2e", 0.5836, 0.25, 0.168], ["Si", "2e", 0.8362, 0.25, 0.4166], ["O", "2e", 0.1806, 0.25, 0.9865], ["O", "2e", 0.431, 0.25, 0.2343], ["O", "2e", 0.446, 0.25, 0.0917], ["O", "2e", 0.6891, 0.25, 0.3413], ["O", "2e", 0.7195, 0.25, 0.4921], ["O", "4f", 0.0441, 0.5161, 0.5929], ["O", "4f", 0.1268, 0.0179, 0.1126], ["O", "4f", 0.2931, 0.5173, 0.8283], ["O", "4f", 0.3739, 0.0146, 0.3558], ["F", "2e", 0.9592, 0.25, 0.742]], "relaxed_in": "r²SCAN", "starting_structure": "a calculated one from the Materials Project"}, "ground_state": {"method": "r²SCAN", "program": "our DFT code", "energy_above_hull_meV_per_atom": 0, "magnetic_order": "none"}, "notes_on_the_results": {"notes": ["VASP then ran HSE06 on two of the defect's structures and on the perfect cell, with the atoms held. Those are the states that were stable in r²SCAN or might become so, and the hybrid hasn't tested any other charge. The valence-band top is the perfect cell's highest level, moved by r²SCAN's step from its k-point to the true top, and the gap of 6.2 eV is HSE06's by our DFT code.", "As the Fermi level rises through the gap, the defect's charge goes from 0 to −1. (0/−1) isn't settled: at a charge of 0, the study in r²SCAN, with self-interaction taken out, traps its hole, and the hybrid binds it less than that study does, and by under 0.6 eV if at all, on a structure from that study. It isn't known whether the defect can turn positive.", "Counting from the valence-band top, the study from r²SCAN's energies, in the same gap, has (0/−1) at 1.39 eV. That study's energy at a charge of 0 isn't plain r²SCAN's, whose self-interaction tends to spread a carrier. The trapped hole's energy is taken from its orbital, as calculated in the same structure without that carrier.", "At a charge of −1, one K atom nearby moves 2.9 Å, into the empty site (so that the vacancy is then on that atom's site), and then has 9 O at 2.83 to 3.43 Å and 2 Si at 3.34 Å.", "With self-interaction taken out, the study in r²SCAN traps a hole 1.39 eV from the valence-band top, at a charge of 0. Methods can differ by half an eV or more on such a carrier, even on one structure.", "These further numbers aren't settled. A state at a charge of 0 isn't counted, since a carrier is bound less than in r²SCAN with its self-interaction taken out. If it is counted, then by HSE06's own states, at 0 and −1, (0/−1) lies 0.50 eV above the valence-band top.", "At a charge of −1 the vacancy has moved from the site that is named to a neighbouring one, which may be of another kind. Only the nearest neighbours are listed, so longer bonds may be left out.", "No starting structure put a second hole into the first one's distortion, so a state with two may lie lower than any here, which would deepen its level or add one.", "HSE06 often makes so wide a gap too narrow, by a few tenths of an eV or, in the widest, by over 2 eV, so levels may lie further from one edge or both than is given, and one just inside the true gap may be missed."]}, "run_times": {"this_property": ["Our DFT code, r²SCAN single point (50 atoms, 12 k-points): 25 s on 4 vCPUs (AMD EPYC).", "Our DFT code, HSE06 single point (50 atoms, 8 k-points): 61 s on 32 vCPUs (AMD EPYC).", "Our DFT code, r²SCAN single point with band energies (50 atoms, 24 k-points, bands at 4 k-points): 12 s on 16 vCPUs (AMD EPYC).", "Our DFT code, r²SCAN DFPT Γ-point phonons, permittivity and Born charges with their ground state (50 atoms, 12 k-points, further k-points of its own for the field's response): 2.6 min on 16 vCPUs (AMD EPYC).", "pydefect, finite-size charge corrections, 19 runs: 2 to 4 s each on 4 vCPUs, summing to 45 s.", "Its runs, timed or not, include those on the perfect crystal, and the semilocal search for the defect's structures."]}}